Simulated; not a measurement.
{"formula": "CuGaO2", "space_group": "R-3m", "property": "the optical frequencies, with the atoms that move in each", "method": {"name": "lattice dynamics at Γ, starting from the crystal as relaxed in revTPSS", "program": "VASP 6.6.1", "run_in": "revTPSS", "as_run": ["VASP calculated the vibrations at Γ from displacements in revTPSS, for the relaxed crystal."], "in_general": "The harmonic frequencies at the zone centre of the primitive cell are calculated in the ground state's own method and magnetic order, for a metal or an insulator. They leave out the longitudinal shift, anharmonicity and the rest of the zone, so they can't show that a crystal is stable. Against 15 or more crystals' measurements, r²SCAN's and HSE06's highest frequency was typically 2 or 3% off, more if soft. Our DFT code gives the force constants, or VASP the forces on displaced atoms, from which our own scripts take them. The scripts impose the crystal's symmetry and the acoustic sum rule, and find the modes."}, "notes": ["VASP calculated the vibrations at Γ from displacements in revTPSS, for the relaxed crystal."], "values": {"lowest_optical_vibration_at_Γ_in_cm⁻¹": 126, "highest_vibration_at_Γ_without_the_longitudinal_shift_in_cm⁻¹": 702}, "structure": {"cell": {"a": 2.977, "c": 17.267}, "sites": [["Cu", "3a", 0, 0, 0], ["Ga", "3b", 0, 0, 0.5], ["O", "6c", 0, 0, 0.1076]], "relaxed_in": "revTPSS", "starting_structure": "a calculated one from the Materials Project"}, "notes_on_the_results": {"notes": ["Optical vibrations at Γ in cm⁻¹, each with the element that has the largest share of its kinetic energy: 126 (×2, 61% Cu), 341 (52% Ga), 361 (×2, 100% O), 387 (×2, 75% O), 615 (80% O), 702 (100% O). In a polar crystal these are the transverse frequencies.", "Each element's frequency in cm⁻¹, if one of its atoms moved in every primitive cell, all in step, with the other atoms held, as a root mean square over sites and directions: Cu 210, Ga 234 and O 462. That leaves out the forces between an atom and its own copies, the nearest 3.0 Å away, so an atom that moved alone could be far faster. The root mean square of all the frequencies at Γ, with the three acoustic ones as zero, is 363 cm⁻¹."]}, "run_times": {"this_calculation": ["VASP, revTPSS forces in one displaced cell for Γ phonons, 4 runs (4 atoms, 432 k-points): 34 to 45 s each on 16 vCPUs, summing to 2.6 min."]}}